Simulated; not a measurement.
{"formula": "Mg3PoSe2", "space_group": "Cc", "property": "electric field gradients and quadrupole couplings", "method": {"name": "r²SCAN+rVV10", "program": "dft", "known_error": "In our tests on 74 crystals, 83 quadrupole couplings of various elements lay typically 10% from the measured ones, and within 25% four times in five, though small ones can be far off."}, "notes": ["The gradients are for atoms at rest. Vzz is the tensor's principal value of largest size. A coupling is the size of eQVzz/h, for the isotope's tabulated quadrupole moment Q (Stone, IAEA, INDC(NDS)-0833, 2021). A site's number counts its element's sites in the structure's order.", "Spin–orbit coupling is left out, which can move the gradients at and beside Po. In our tests it moved some heavy elements' by next to nothing, and Bi's in Bi₂Se₃ by over half.", "We haven't compared a gradient at Po with measurement, so the known error doesn't cover it.", "The remaining notes are on the crystal's structure and ground state.", "Nearly all the compounds of Po from which the hull is built are copies of like elements' compounds, so a missing competing phase is likelier than usual.", "Without spin–orbit coupling, the gap in r²SCAN+rVV10 of a compound of Pb, Bi or Po can be far wider than the real one, as it is in PbTe and Bi₂Te₃.", "With spin–orbit coupling a gap in r²SCAN+rVV10 is usually too narrow, so it needn't be nearer the real one than the gap without."], "caution": "Some of these results are doubtful; see the notes after them.", "structure": {"cell": {"a": 7.533, "b": 13.07, "c": 7.509, "beta": 109.2}, "sites": [["Mg", "4a", 0, 0.0818, 0], ["Mg", "4a", 0.036, 0.2356, 0.5025], ["Mg", "4a", 0.0423, 0.4011, 0.0284], ["Po", "4a", 0.3996, 0.0862, 0.131], ["Se", "4a", 0.3993, 0.2561, 0.6368], ["Se", "4a", 0.4018, 0.4175, 0.1357]], "relaxed_in": "r²SCAN+rVV10", "starting_structure": "a guess, made by putting other elements into another crystal's structure, with its cell estimated from like compounds, by learned potentials and a fit to DFT's volumes"}, "values": {"sites": {"Mg1": {"Vzz_1e21_V_per_m2": 0.51, "asymmetry": 0.24, "Vzz_axis": "towards a neighbouring Po", "isotope": "25Mg", "quadrupole_coupling_size_MHz": 2.44, "highest_NQR_line_MHz": 0.723}, "Mg2": {"Vzz_1e21_V_per_m2": 0.52, "asymmetry": 0.23, "Vzz_axis": "towards a neighbouring Po", "isotope": "25Mg", "quadrupole_coupling_size_MHz": 2.51, "highest_NQR_line_MHz": 0.744}, "Mg3": {"Vzz_1e21_V_per_m2": -0.62, "asymmetry": 0.85, "Vzz_axis": "at 29° to its shortest bond (to Se)", "isotope": "25Mg", "quadrupole_coupling_size_MHz": 3.0, "highest_NQR_line_MHz": 0.813}, "Po": {"Vzz_1e21_V_per_m2": -6.16, "asymmetry": 0.43}, "Se1": {"Vzz_1e21_V_per_m2": 2.25, "asymmetry": 0.74}, "Se2": {"Vzz_1e21_V_per_m2": 3.24, "asymmetry": 0.53}}}, "ground_state": {"method": "r²SCAN+rVV10", "program": "dft", "energy_above_hull_meV_per_atom": 36, "magnetic_order": "none"}, "notes_on_the_results": {"notes": ["Where the asymmetry is near 1, Vzz's sign and axis say little."]}, "run_times": {"this_property": ["r²SCAN+rVV10 single point with electric field gradients (12 atoms, 5×5×5 k-mesh): 19 s on 16 vCPUs (Intel Xeon)."]}}